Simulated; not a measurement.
{"material": "amorphous B₀.₇Al₀.₃O₁.₅ on GaN", "family": "amorphous insulators on GaN and silicon carbide", "design": {"channel": "GaN", "host": "B", "guest": "Al", "share": 0.3, "nitrogen": 0}, "what": "one periodic stack of amorphous B₀.₇Al₀.₃O₁.₅ and GaN(0001), with two interfaces", "formula": "Al16Ga120B38H18N120O90", "method": "Quenched from the melt with the learned potential PET-MAD, and partly relaxed in r²SCAN with the channel's inner planes held. The barriers use this stack's line-up, HSE06 edges for the channel, and dielectric-dependent PBE0 edges for the vibrating glass. The channel is two mirrored halves, whose backs are capped with hydrogen and face each other across a gap.", "check_against_measurements": {"summary": "Barriers for holes were compared with 18 photoemission values from three groups, mostly of simple oxides on GaN. A change of insulator within one group's values was 0.63 eV off, against 1.03 eV for predicting no change, but among the metal oxides alone it was hardly better than predicting no change. Barriers for electrons failed the same check (1.6 eV off, no better than no change), and oxynitrides, the interface's own dipole and the other properties are unchecked.", "properties": {"barrier for holes": {"bar": "missed, with an error in a change of 0.63 eV, where 0.5 was allowed and predicting no change gives 1.03", "least_change_taken_as_resolved": "0.65 eV"}}, "failed": {"barrier for electrons": "an error in a change of 1.63 eV, against a bar of 0.50 and 1.60 for predicting no change"}}, "known_limit": "Against 12 measured cases on GaN and SiC, ten of this method's conduction edges were within about 0.8 eV, as often high as low. MgO's was about 3 eV too low, and that of an oxide of Al and Ti 1.5 eV too high. So a change in the barrier for electrons between insulators was no better than predicting none.", "caveats": ["By our own rule, a cell is partly crystallised if its cations' strongest Bragg peak is over half a perfect crystal's. Glassy ones have 0.15 to 0.4 of it, and some lie between.", "The hybrid's gaps of these glasses can miss those of real films by about 2 eV either way. Silica's is 9.9 eV against a measured 8.9 (Afanas'ev and Stesmans, 2000), and MgO's barriers on GaN are 2.3 eV for holes and 0.1 for electrons, against a measured 1.2 and 2.8 (Supardan and colleagues, 2019)."], "quench_ps": 13.8, "partly_crystallised": false, "strongest_bragg_peak_of_the_cations": 0.18, "barriers_ev": {"electrons": 4.147, "holes": 1.942}, "r2scan_gap_at_one_k_point_ev": 1.801, "largest_force_left_ev_angstrom": 0.071, "structure_from_learned_potential": {"lattice_angstrom": [[9.567, 5.524, 0.0], [-9.567, 5.524, 0.0], [0.0, 0.0, 48.27]], "sites_fractional": [["Ga", 0.0103, 0.5166, 0.5799], ["Ga", 0.1624, 0.8187, 0.5841], ["Ga", 0.9982, 0.9925, 0.582], ["Ga", 0.1722, 0.3355, 0.5801], ["Ga", 0.3307, 0.6577, 0.5775], ["Ga", 0.3365, 0.169, 0.5807], ["Ga", 0.5088, 0.5091, 0.5813], ["Ga", 0.6693, 0.8373, 0.5806], ["Ga", 0.4941, 0.9959, 0.58], ["Ga", 0.6639, 0.3298, 0.5774], ["Ga", 0.8399, 0.658, 0.5843], ["Ga", 0.8284, 0.1648, 0.5819], ["N", 0.1748, 0.671, 0.5643], ["N", 0.3281, 0.9989, 0.5685], ["N", 0.1657, 0.1644, 0.5694], ["N", 0.3361, 0.4932, 0.5661], ["N", 0.4971, 0.83, 0.568], ["N", 0.4995, 0.3372, 0.5678], ["N", 0.6763, 0.6734, 0.5687], ["N", 0.8388, 0.0055, 0.5682], ["N", 0.6631, 0.1609, 0.5674], ["N", 0.832, 0.4925, 0.5664], ["N", 0.0007, 0.8296, 0.5688], ["N", 0.0008, 0.3358, 0.5715], ["Ga", 0.1673, 0.6683, 0.5258], ["Ga", 0.3311, 0.9985, 0.5279], ["Ga", 0.1661, 0.1654, 0.5277], ["Ga", 0.3339, 0.4989, 0.5264], ["Ga", 0.4996, 0.8329, 0.5272], ["Ga", 0.4993, 0.3343, 0.5271], ["Ga", 0.6691, 0.6679, 0.5282], ["Ga", 0.8346, 0.0007, 0.5276], ["Ga", 0.6663, 0.1655, 0.5269], ["Ga", 0.8337, 0.5006, 0.5269], ["Ga", 0.0001, 0.8318, 0.5285], ["Ga", 0.9997, 0.334, 0.5282], ["N", 0.0, 0.5, 0.5142], ["N", 0.1667, 0.8333, 0.5142], ["N", 0.0, 0.0, 0.5142], ["N", 0.1667, 0.3333, 0.5142], ["N", 0.3333, 0.6667, 0.5142], ["N", 0.3333, 0.1667, 0.5142], ["N", 0.5, 0.5, 0.5142], ["N", 0.6667, 0.8333, 0.5142], ["N", 0.5, 0.0, 0.5142], ["N", 0.6667, 0.3333, 0.5142], ["N", 0.8333, 0.6667, 0.5142], ["N", 0.8333, 0.1667, 0.5142], ["Ga", 0.0, 0.5, 0.4737], ["Ga", 0.1667, 0.8333, 0.4737], ["Ga", 0.0, 0.0, 0.4737], ["Ga", 0.1667, 0.3333, 0.4737], ["Ga", 0.3333, 0.6667, 0.4737], ["Ga", 0.3333, 0.1667, 0.4737], ["Ga", 0.5, 0.5, 0.4737], ["Ga", 0.6667, 0.8333, 0.4737], ["Ga", 0.5, 0.0, 0.4737], ["Ga", 0.6667, 0.3333, 0.4737], ["Ga", 0.8333, 0.6667, 0.4737], ["Ga", 0.8333, 0.1667, 0.4737], ["N", 0.1667, 0.6667, 0.4604], ["N", 0.3333, 1.0, 0.4604], ["N", 0.1667, 0.1667, 0.4604], ["N", 0.3333, 0.5, 0.4604], ["N", 0.5, 0.8333, 0.4604], ["N", 0.5, 0.3333, 0.4604], ["N", 0.6667, 0.6667, 0.4604], ["N", 0.8333, 1.0, 0.4604], ["N", 0.6667, 0.1667, 0.4604], ["N", 0.8333, 0.5, 0.4604], ["N", 0.0, 0.8333, 0.4604], ["N", 1.0, 0.3333, 0.4604], ["Ga", 0.1667, 0.6667, 0.4199], ["Ga", 0.3333, 1.0, 0.4199], ["Ga", 0.1667, 0.1667, 0.4199], ["Ga", 0.3333, 0.5, 0.4199], ["Ga", 0.5, 0.8333, 0.4199], ["Ga", 0.5, 0.3333, 0.4199], ["Ga", 0.6667, 0.6667, 0.4199], ["Ga", 0.8333, 1.0, 0.4199], ["Ga", 0.6667, 0.1667, 0.4199], ["Ga", 0.8333, 0.5, 0.4199], ["Ga", 0.0, 0.8333, 0.4199], ["Ga", 1.0, 0.3333, 0.4199], ["N", 0.0, 0.5, 0.4066], ["N", 0.1667, 0.8333, 0.4066], ["N", 0.0, 0.0, 0.4066], ["N", 0.1667, 0.3333, 0.4066], ["N", 0.3333, 0.6667, 0.4066], ["N", 0.3333, 0.1667, 0.4066], ["N", 0.5, 0.5, 0.4066], ["N", 0.6667, 0.8333, 0.4066], ["N", 0.5, 0.0, 0.4066], ["N", 0.6667, 0.3333, 0.4066], ["N", 0.8333, 0.6667, 0.4066], ["N", 0.8333, 0.1667, 0.4066], ["Ga", 0.0, 0.5, 0.366], ["Ga", 0.1667, 0.8333, 0.366], ["Ga", 0.0, 0.0, 0.366], ["Ga", 0.1667, 0.3333, 0.366], ["Ga", 0.3333, 0.6667, 0.366], ["Ga", 0.3333, 0.1667, 0.366], ["Ga", 0.5, 0.5, 0.366], ["Ga", 0.6667, 0.8333, 0.366], ["Ga", 0.5, 0.0, 0.366], ["Ga", 0.6667, 0.3333, 0.366], ["Ga", 0.8333, 0.6667, 0.366], ["Ga", 0.8333, 0.1667, 0.366], ["N", 0.1667, 0.6667, 0.3528], ["N", 0.3333, 1.0, 0.3528], ["N", 0.1667, 0.1667, 0.3528], ["N", 0.3333, 0.5, 0.3528], ["N", 0.5, 0.8333, 0.3528], ["N", 0.5, 0.3333, 0.3528], ["N", 0.6667, 0.6667, 0.3528], ["N", 0.8333, 1.0, 0.3528], ["N", 0.6667, 0.1667, 0.3528], ["N", 0.8333, 0.5, 0.3528], ["N", 0.0, 0.8333, 0.3528], ["N", 1.0, 0.3333, 0.3528], ["H", 0.3333, 1.0, 0.3317], ["H", 0.1667, 0.1667, 0.3317], ["H", 0.3333, 0.5, 0.3317], ["H", 0.5, 0.8333, 0.3317], ["H", 0.6667, 0.6667, 0.3317], ["H", 0.6667, 0.1667, 0.3317], ["H", 0.8333, 0.5, 0.3317], ["H", 0.0, 0.8333, 0.3317], ["H", 1.0, 0.3333, 0.3317], ["Ga", 0.0141, 0.5004, 0.9979], ["Ga", 0.1729, 0.8362, 0.0015], ["Ga", 0.9864, 0.9905, 0.0008], ["Ga", 0.1586, 0.3254, 0.0026], ["Ga", 0.337, 0.6679, 0.004], ["Ga", 0.3345, 0.1841, 0.9983], ["Ga", 0.5104, 0.5158, 0.9978], ["Ga", 0.6797, 0.8384, 0.9933], ["Ga", 0.5028, 0.9906, 0.9984], ["Ga", 0.6651, 0.3313, 0.9996], ["Ga", 0.8421, 0.6702, 0.9997], ["Ga", 0.8286, 0.1674, 0.0017], ["N", 0.1673, 0.6676, 0.0146], ["N", 0.3396, 0.0108, 0.0106], ["N", 0.1602, 0.1579, 0.0133], ["N", 0.3337, 0.4957, 0.0126], ["N", 0.5058, 0.8309, 0.014], ["N", 0.5072, 0.3438, 0.0121], ["N", 0.68, 0.6751, 0.0138], ["N", 0.8312, 0.006, 0.0143], ["N", 0.6595, 0.1645, 0.0127], ["N", 0.8392, 0.4969, 0.01], ["N", 0.0072, 0.835, 0.0138], ["N", 0.9985, 0.3334, 0.0146], ["Ga", 0.166, 0.6662, 0.0544], ["Ga", 0.3351, 0.0023, 0.0526], ["Ga", 0.1655, 0.1642, 0.0538], ["Ga", 0.3345, 0.4994, 0.0537], ["Ga", 0.503, 0.8342, 0.0535], ["Ga", 0.5014, 0.3356, 0.0532], ["Ga", 0.6687, 0.6693, 0.0532], ["Ga", 0.8316, 0.9995, 0.0537], ["Ga", 0.6651, 0.1658, 0.0536], ["Ga", 0.8347, 0.5, 0.0526], ["Ga", 0.0007, 0.8335, 0.054], ["Ga", 0.9996, 0.3336, 0.0543], ["N", 0.0, 0.5, 0.0671], ["N", 0.1667, 0.8333, 0.0671], ["N", 0.0, 0.0, 0.0671], ["N", 0.1667, 0.3333, 0.0671], ["N", 0.3333, 0.6667, 0.0671], ["N", 0.3333, 0.1667, 0.0671], ["N", 0.5, 0.5, 0.0671], ["N", 0.6667, 0.8333, 0.0671], ["N", 0.5, 0.0, 0.0671], ["N", 0.6667, 0.3333, 0.0671], ["N", 0.8333, 0.6667, 0.0671], ["N", 0.8333, 0.1667, 0.0671], ["Ga", 0.0, 0.5, 0.1076], ["Ga", 0.1667, 0.8333, 0.1076], ["Ga", 0.0, 0.0, 0.1076], ["Ga", 0.1667, 0.3333, 0.1076], ["Ga", 0.3333, 0.6667, 0.1076], ["Ga", 0.3333, 0.1667, 0.1076], ["Ga", 0.5, 0.5, 0.1076], ["Ga", 0.6667, 0.8333, 0.1076], ["Ga", 0.5, 0.0, 0.1076], ["Ga", 0.6667, 0.3333, 0.1076], ["Ga", 0.8333, 0.6667, 0.1076], ["Ga", 0.8333, 0.1667, 0.1076], ["N", 0.1667, 0.6667, 0.1209], ["N", 0.3333, 1.0, 0.1209], ["N", 0.1667, 0.1667, 0.1209], ["N", 0.3333, 0.5, 0.1209], ["N", 0.5, 0.8333, 0.1209], ["N", 0.5, 0.3333, 0.1209], ["N", 0.6667, 0.6667, 0.1209], ["N", 0.8333, 1.0, 0.1209], ["N", 0.6667, 0.1667, 0.1209], ["N", 0.8333, 0.5, 0.1209], ["N", 0.0, 0.8333, 0.1209], ["N", 1.0, 0.3333, 0.1209], ["Ga", 0.1667, 0.6667, 0.1614], ["Ga", 0.3333, 1.0, 0.1614], ["Ga", 0.1667, 0.1667, 0.1614], ["Ga", 0.3333, 0.5, 0.1614], ["Ga", 0.5, 0.8333, 0.1614], ["Ga", 0.5, 0.3333, 0.1614], ["Ga", 0.6667, 0.6667, 0.1614], ["Ga", 0.8333, 1.0, 0.1614], ["Ga", 0.6667, 0.1667, 0.1614], ["Ga", 0.8333, 0.5, 0.1614], ["Ga", 0.0, 0.8333, 0.1614], ["Ga", 1.0, 0.3333, 0.1614], ["N", 0.0, 0.5, 0.1747], ["N", 0.1667, 0.8333, 0.1747], ["N", 0.0, 0.0, 0.1747], ["N", 0.1667, 0.3333, 0.1747], ["N", 0.3333, 0.6667, 0.1747], ["N", 0.3333, 0.1667, 0.1747], ["N", 0.5, 0.5, 0.1747], ["N", 0.6667, 0.8333, 0.1747], ["N", 0.5, 0.0, 0.1747], ["N", 0.6667, 0.3333, 0.1747], ["N", 0.8333, 0.6667, 0.1747], ["N", 0.8333, 0.1667, 0.1747], ["Ga", 0.0, 0.5, 0.2152], ["Ga", 0.1667, 0.8333, 0.2152], ["Ga", 0.0, 0.0, 0.2152], ["Ga", 0.1667, 0.3333, 0.2152], ["Ga", 0.3333, 0.6667, 0.2152], ["Ga", 0.3333, 0.1667, 0.2152], ["Ga", 0.5, 0.5, 0.2152], ["Ga", 0.6667, 0.8333, 0.2152], ["Ga", 0.5, 0.0, 0.2152], ["Ga", 0.6667, 0.3333, 0.2152], ["Ga", 0.8333, 0.6667, 0.2152], ["Ga", 0.8333, 0.1667, 0.2152], ["N", 0.1667, 0.6667, 0.2285], ["N", 0.3333, 1.0, 0.2285], ["N", 0.1667, 0.1667, 0.2285], ["N", 0.3333, 0.5, 0.2285], ["N", 0.5, 0.8333, 0.2285], ["N", 0.5, 0.3333, 0.2285], ["N", 0.6667, 0.6667, 0.2285], ["N", 0.8333, 1.0, 0.2285], ["N", 0.6667, 0.1667, 0.2285], ["N", 0.8333, 0.5, 0.2285], ["N", 0.0, 0.8333, 0.2285], ["N", 1.0, 0.3333, 0.2285], ["H", 0.3333, 1.0, 0.2496], ["H", 0.1667, 0.1667, 0.2496], ["H", 0.3333, 0.5, 0.2496], ["H", 0.5, 0.8333, 0.2496], ["H", 0.6667, 0.6667, 0.2496], ["H", 0.6667, 0.1667, 0.2496], ["H", 0.8333, 0.5, 0.2496], ["H", 0.0, 0.8333, 0.2496], ["H", 1.0, 0.3333, 0.2496], ["O", 0.1211, 0.4491, 0.9136], ["O", 0.6819, 0.1955, 0.7904], ["O", 0.4721, 0.1872, 0.8003], ["O", 0.3336, 0.6981, 0.9667], ["O", 0.4672, 0.4858, 0.6612], ["B", 0.272, 0.3477, 0.9557], ["O", 0.3966, 0.1873, 0.9174], ["O", 0.865, 0.8973, 0.9702], ["O", 0.0209, 0.2864, 0.7301], ["O", 0.4811, 0.0268, 0.6187], ["O", 0.4668, 0.411, 0.7066], ["B", 0.2813, 0.7315, 0.7319], ["B", 0.5092, 0.2941, 0.7813], ["O", 0.0706, 0.4934, 0.9609], ["O", 0.7373, 0.8393, 0.746], ["B", 0.7577, 0.9157, 0.723], ["O", 0.0729, 0.1096, 0.7208], ["B", 0.2504, 0.6402, 0.8603], ["B", 0.0561, 0.6062, 0.7513], ["B", 0.0128, 0.7752, 0.6939], ["O", 0.006, 0.6508, 0.9101], ["O", 0.4867, 0.7539, 0.8226], ["O", 0.3696, 0.199, 0.6211], ["O", 0.0139, 0.6505, 0.606], ["O", 0.1982, 0.2682, 0.6255], ["B", 0.0366, 0.1689, 0.9003], ["B", 0.5619, 0.9394, 0.947], ["Al", 0.283, 0.6188, 0.6836], ["B", 0.3986, 0.6457, 0.7647], ["B", 0.3133, 0.8052, 0.9536], ["O", 0.9064, 0.2765, 0.7724], ["O", 0.0208, 0.7423, 0.6674], ["B", 0.0737, 0.243, 0.6388], ["Al", 0.0962, 0.9841, 0.7374], ["O", 0.0566, 0.056, 0.8949], ["O", 0.9254, 0.591, 0.7536], ["O", 0.7564, 0.1929, 0.874], ["O", 0.3195, 0.6372, 0.7873], ["O", 0.3061, 0.486, 0.6947], ["O", 0.0369, 0.3402, 0.6366], ["B", 0.8162, 0.2135, 0.7933], ["Al", 0.8672, 0.2916, 0.6478], ["O", 0.8407, 0.8847, 0.6603], ["O", 0.9864, 0.1186, 0.6508], ["O", 0.7506, 0.5682, 0.6178], ["O", 0.1737, 0.7322, 0.7467], ["O", 0.3872, 0.7161, 0.7419], ["O", 0.3798, 0.6392, 0.6493], ["B", 0.0468, 0.6147, 0.8866], ["O", 0.242, 0.8399, 0.6209], ["B", 0.3395, 0.0645, 0.9049], ["O", 0.5735, 0.4254, 0.7887], ["B", 0.7542, 0.4552, 0.6262], ["Al", 0.5861, 0.3846, 0.7235], ["B", 0.636, 0.6217, 0.9422], ["O", 0.5756, 0.6347, 0.9663], ["O", 0.2423, 0.6474, 0.8316], ["Al", 0.739, 0.0963, 0.8437], ["O", 0.9622, 0.1711, 0.9215], ["O", 0.0033, 0.8839, 0.9318], ["Al", 0.4123, 0.8526, 0.8991], ["O", 0.8314, 0.2744, 0.6821], ["B", 0.8273, 0.8259, 0.7649], ["B", 0.9401, 0.9816, 0.6429], ["B", 0.1564, 0.4155, 0.888], ["O", 0.8486, 0.1651, 0.8161], ["O", 0.9531, 0.4944, 0.8731], ["B", 0.7156, 0.2835, 0.6881], ["B", 0.7712, 0.2881, 0.9492], ["Al", 0.5605, 0.3312, 0.9254], ["O", 0.7792, 0.1462, 0.6219], ["O", 0.8666, 0.4566, 0.6399], ["O", 0.5985, 0.4975, 0.9302], ["O", 0.2408, 0.5146, 0.87], ["O", 0.6925, 0.8494, 0.6986], ["B", 0.9777, 0.1489, 0.7249], ["B", 0.2535, 0.6024, 0.6354], ["B", 0.3697, 0.1387, 0.7393], ["B", 0.083, 0.9738, 0.9108], ["O", 0.9647, 0.8861, 0.7596], ["O", 0.4387, 0.944, 0.958], ["Al", 0.2714, 0.0435, 0.6851], ["O", 0.18, 0.6962, 0.8761], ["O", 0.1615, 0.6025, 0.6547], ["B", 0.271, 0.2064, 0.6382], ["Al", 0.0265, 0.638, 0.6423], ["O", 0.3503, 0.2913, 0.9657], ["Al", 0.6249, 0.5834, 0.7719], ["O", 0.2269, 0.5687, 0.6091], ["O", 0.2903, 0.7498, 0.9251], ["O", 0.8902, 0.693, 0.9618], ["O", 0.2752, 0.7409, 0.7036], ["B", 0.5785, 0.1695, 0.809], ["B", 0.3476, 0.6752, 0.814], ["B", 0.863, 0.8117, 0.9484], ["B", 0.4115, 0.4603, 0.6889], ["O", 0.6395, 0.3179, 0.8928], ["B", 0.7092, 0.0057, 0.6322], ["O", 0.4202, 0.7687, 0.8687], ["O", 0.4843, 0.5698, 0.6149], ["O", 0.0702, 0.4915, 0.7506], ["O", 0.6651, 0.8955, 0.6157], ["Al", 0.8213, 0.3588, 0.8905], ["O", 0.7462, 0.7436, 0.9315], ["O", 0.4252, 0.0232, 0.889], ["O", 0.1065, 0.2777, 0.8816], ["O", 0.1282, 0.2852, 0.964], ["O", 0.6944, 0.9871, 0.6604], ["O", 0.6506, 0.3215, 0.6169], ["O", 0.8468, 0.3422, 0.9256], ["O", 0.1864, 0.8096, 0.9622], ["B", 0.5235, 0.8153, 0.848], ["Al", 0.514, 0.1822, 0.639], ["B", 0.4516, 0.5618, 0.6414], ["O", 0.8413, 0.2419, 0.9657], ["O", 0.7038, 0.3399, 0.7118], ["O", 0.2457, 0.1599, 0.6639], ["O", 0.1165, 0.9084, 0.7034], ["O", 0.6506, 0.925, 0.8531], ["O", 0.9842, 0.9503, 0.6193], ["O", 0.6151, 0.2441, 0.6675], ["Al", 0.5795, 0.1621, 0.8732], ["O", 0.7033, 0.5517, 0.7398], ["Al", 0.0011, 0.3202, 0.9415], ["O", 0.257, 0.057, 0.7537], ["B", 0.7435, 0.909, 0.6736], ["O", 0.3242, 0.4693, 0.9421], ["B", 0.8485, 0.6142, 0.7348], ["Al", 0.0372, 0.7413, 0.94], ["O", 0.5647, 0.9221, 0.9197], ["O", 0.362, 0.0078, 0.658], ["B", 0.9927, 0.3487, 0.7511], ["O", 0.652, 0.959, 0.9676], ["O", 0.652, 0.2933, 0.9556], ["O", 0.7643, 0.7312, 0.7852], ["O", 0.9032, 0.688, 0.7107], ["Al", 0.2361, 0.5679, 0.9404], ["O", 0.4762, 0.5857, 0.7632], ["O", 0.8364, 0.0582, 0.7226], ["O", 0.2022, 0.9641, 0.9057], ["O", 0.5838, 0.1281, 0.8364], ["O", 0.4856, 0.2603, 0.7521], ["B", 0.3518, 0.9455, 0.6329], ["O", 0.3894, 0.13, 0.7118]]}, "structure_after_r2scan": {"lattice_angstrom": [[9.567, 5.524, 0.0], [-9.567, 5.524, 0.0], [0.0, 0.0, 48.27]], "sites_fractional": [["Ga", 0.0102, 0.5179, 0.5806], ["Ga", 0.1617, 0.8201, 0.584], ["Ga", 0.9965, 0.9926, 0.582], ["Ga", 0.1711, 0.3357, 0.581], ["Ga", 0.3287, 0.657, 0.578], ["Ga", 0.3349, 0.1702, 0.5803], ["Ga", 0.508, 0.511, 0.5819], ["Ga", 0.6671, 0.8375, 0.5811], ["Ga", 0.4932, 0.9966, 0.5805], ["Ga", 0.6629, 0.3303, 0.5776], ["Ga", 0.8393, 0.6587, 0.5845], ["Ga", 0.8269, 0.1651, 0.5822], ["N", 0.1734, 0.6716, 0.5645], ["N", 0.3284, 0.0006, 0.5685], ["N", 0.1642, 0.1649, 0.5693], ["N", 0.3348, 0.4933, 0.5663], ["N", 0.4949, 0.8301, 0.5683], ["N", 0.499, 0.3388, 0.5679], ["N", 0.6753, 0.6744, 0.5689], ["N", 0.837, 0.0058, 0.5683], ["N", 0.6621, 0.1613, 0.5675], ["N", 0.8315, 0.4931, 0.5667], ["N", 0.0001, 0.8306, 0.5688], ["N", 0.9997, 0.3361, 0.5717], ["Ga", 0.1673, 0.6683, 0.5259], ["Ga", 0.3312, 0.9988, 0.528], ["Ga", 0.1658, 0.1657, 0.5279], ["Ga", 0.3337, 0.4988, 0.5266], ["Ga", 0.4992, 0.8329, 0.5274], ["Ga", 0.4993, 0.3348, 0.5272], ["Ga", 0.669, 0.6681, 0.5283], ["Ga", 0.8344, 0.0008, 0.5278], ["Ga", 0.6662, 0.1655, 0.527], ["Ga", 0.8337, 0.5007, 0.5271], ["Ga", 0.0, 0.832, 0.5285], ["Ga", 0.9998, 0.3342, 0.5284], ["N", 0.0, 0.5, 0.5142], ["N", 0.1667, 0.8333, 0.5142], ["N", 0.0, 0.0, 0.5142], ["N", 0.1667, 0.3333, 0.5142], ["N", 0.3333, 0.6667, 0.5142], ["N", 0.3333, 0.1667, 0.5142], ["N", 0.5, 0.5, 0.5142], ["N", 0.6667, 0.8333, 0.5142], ["N", 0.5, 0.0, 0.5142], ["N", 0.6667, 0.3333, 0.5142], ["N", 0.8333, 0.6667, 0.5142], ["N", 0.8333, 0.1667, 0.5142], ["Ga", 0.0, 0.5, 0.4737], ["Ga", 0.1667, 0.8333, 0.4737], ["Ga", 0.0, 0.0, 0.4737], ["Ga", 0.1667, 0.3333, 0.4737], ["Ga", 0.3333, 0.6667, 0.4737], ["Ga", 0.3333, 0.1667, 0.4737], ["Ga", 0.5, 0.5, 0.4737], ["Ga", 0.6667, 0.8333, 0.4737], ["Ga", 0.5, 0.0, 0.4737], ["Ga", 0.6667, 0.3333, 0.4737], ["Ga", 0.8333, 0.6667, 0.4737], ["Ga", 0.8333, 0.1667, 0.4737], ["N", 0.1667, 0.6667, 0.4604], ["N", 0.3333, 1.0, 0.4604], ["N", 0.1667, 0.1667, 0.4604], ["N", 0.3333, 0.5, 0.4604], ["N", 0.5, 0.8333, 0.4604], ["N", 0.5, 0.3333, 0.4604], ["N", 0.6667, 0.6667, 0.4604], ["N", 0.8333, 1.0, 0.4604], ["N", 0.6667, 0.1667, 0.4604], ["N", 0.8333, 0.5, 0.4604], ["N", 0.0, 0.8333, 0.4604], ["N", 1.0, 0.3333, 0.4604], ["Ga", 0.1667, 0.6667, 0.4199], ["Ga", 0.3333, 1.0, 0.4199], ["Ga", 0.1667, 0.1667, 0.4199], ["Ga", 0.3333, 0.5, 0.4199], ["Ga", 0.5, 0.8333, 0.4199], ["Ga", 0.5, 0.3333, 0.4199], ["Ga", 0.6667, 0.6667, 0.4199], ["Ga", 0.8333, 1.0, 0.4199], ["Ga", 0.6667, 0.1667, 0.4199], ["Ga", 0.8333, 0.5, 0.4199], ["Ga", 0.0, 0.8333, 0.4199], ["Ga", 1.0, 0.3333, 0.4199], ["N", 0.0, 0.5, 0.4066], ["N", 0.1667, 0.8333, 0.4066], ["N", 0.0, 0.0, 0.4066], ["N", 0.1667, 0.3333, 0.4066], ["N", 0.3333, 0.6667, 0.4066], ["N", 0.3333, 0.1667, 0.4066], ["N", 0.5, 0.5, 0.4066], ["N", 0.6667, 0.8333, 0.4066], ["N", 0.5, 0.0, 0.4066], ["N", 0.6667, 0.3333, 0.4066], ["N", 0.8333, 0.6667, 0.4066], ["N", 0.8333, 0.1667, 0.4066], ["Ga", 0.0, 0.5, 0.366], ["Ga", 0.1667, 0.8333, 0.366], ["Ga", 0.0, 0.0, 0.366], ["Ga", 0.1667, 0.3333, 0.366], ["Ga", 0.3333, 0.6667, 0.366], ["Ga", 0.3333, 0.1667, 0.366], ["Ga", 0.5, 0.5, 0.366], ["Ga", 0.6667, 0.8333, 0.366], ["Ga", 0.5, 0.0, 0.366], ["Ga", 0.6667, 0.3333, 0.366], ["Ga", 0.8333, 0.6667, 0.366], ["Ga", 0.8333, 0.1667, 0.366], ["N", 0.1667, 0.6667, 0.3528], ["N", 0.3333, 1.0, 0.3528], ["N", 0.1667, 0.1667, 0.3528], ["N", 0.3333, 0.5, 0.3528], ["N", 0.5, 0.8333, 0.3528], ["N", 0.5, 0.3333, 0.3528], ["N", 0.6667, 0.6667, 0.3528], ["N", 0.8333, 1.0, 0.3528], ["N", 0.6667, 0.1667, 0.3528], ["N", 0.8333, 0.5, 0.3528], ["N", 0.0, 0.8333, 0.3528], ["N", 1.0, 0.3333, 0.3528], ["H", 0.3333, 1.0, 0.3317], ["H", 0.1667, 0.1667, 0.3317], ["H", 0.3333, 0.5, 0.3317], ["H", 0.5, 0.8333, 0.3317], ["H", 0.6667, 0.6667, 0.3317], ["H", 0.6667, 0.1667, 0.3317], ["H", 0.8333, 0.5, 0.3317], ["H", 0.0, 0.8333, 0.3317], ["H", 1.0, 0.3333, 0.3317], ["Ga", 0.0118, 0.4993, 0.9982], ["Ga", 0.1708, 0.8353, 0.0016], ["Ga", 0.9837, 0.9886, 0.0008], ["Ga", 0.1562, 0.3236, 0.0027], ["Ga", 0.3344, 0.6663, 0.004], ["Ga", 0.3326, 0.183, 0.9986], ["Ga", 0.5074, 0.5141, 0.9983], ["Ga", 0.6767, 0.8357, 0.9935], ["Ga", 0.5017, 0.9891, 0.9985], ["Ga", 0.6631, 0.3298, 1.0], ["Ga", 0.8397, 0.6679, 0.0003], ["Ga", 0.8263, 0.166, 0.002], ["N", 0.1655, 0.6669, 0.0148], ["N", 0.3383, 0.0098, 0.0107], ["N", 0.1579, 0.1563, 0.0133], ["N", 0.3309, 0.4943, 0.0128], ["N", 0.5032, 0.8291, 0.0142], ["N", 0.5054, 0.3428, 0.0123], ["N", 0.6781, 0.6728, 0.0141], ["N", 0.8288, 0.0043, 0.0144], ["N", 0.6575, 0.1632, 0.0131], ["N", 0.8374, 0.4951, 0.0105], ["N", 0.0053, 0.8338, 0.014], ["N", 0.9968, 0.3322, 0.0148], ["Ga", 0.1657, 0.6662, 0.0545], ["Ga", 0.335, 0.0023, 0.0525], ["Ga", 0.1651, 0.164, 0.0538], ["Ga", 0.3341, 0.4994, 0.0537], ["Ga", 0.5026, 0.8339, 0.0536], ["Ga", 0.5012, 0.3356, 0.0532], ["Ga", 0.6685, 0.669, 0.0533], ["Ga", 0.8313, 0.9994, 0.0538], ["Ga", 0.6647, 0.1656, 0.0537], ["Ga", 0.8344, 0.4997, 0.0527], ["Ga", 0.0005, 0.8334, 0.0541], ["Ga", 0.9994, 0.3336, 0.0544], ["N", 0.0, 0.5, 0.0671], ["N", 0.1667, 0.8333, 0.0671], ["N", 0.0, 0.0, 0.0671], ["N", 0.1667, 0.3333, 0.0671], ["N", 0.3333, 0.6667, 0.0671], ["N", 0.3333, 0.1667, 0.0671], ["N", 0.5, 0.5, 0.0671], ["N", 0.6667, 0.8333, 0.0671], ["N", 0.5, 0.0, 0.0671], ["N", 0.6667, 0.3333, 0.0671], ["N", 0.8333, 0.6667, 0.0671], ["N", 0.8333, 0.1667, 0.0671], ["Ga", 0.0, 0.5, 0.1076], ["Ga", 0.1667, 0.8333, 0.1076], ["Ga", 0.0, 0.0, 0.1076], ["Ga", 0.1667, 0.3333, 0.1076], ["Ga", 0.3333, 0.6667, 0.1076], ["Ga", 0.3333, 0.1667, 0.1076], ["Ga", 0.5, 0.5, 0.1076], ["Ga", 0.6667, 0.8333, 0.1076], ["Ga", 0.5, 0.0, 0.1076], ["Ga", 0.6667, 0.3333, 0.1076], ["Ga", 0.8333, 0.6667, 0.1076], ["Ga", 0.8333, 0.1667, 0.1076], ["N", 0.1667, 0.6667, 0.1209], ["N", 0.3333, 1.0, 0.1209], ["N", 0.1667, 0.1667, 0.1209], ["N", 0.3333, 0.5, 0.1209], ["N", 0.5, 0.8333, 0.1209], ["N", 0.5, 0.3333, 0.1209], ["N", 0.6667, 0.6667, 0.1209], ["N", 0.8333, 1.0, 0.1209], ["N", 0.6667, 0.1667, 0.1209], ["N", 0.8333, 0.5, 0.1209], ["N", 0.0, 0.8333, 0.1209], ["N", 1.0, 0.3333, 0.1209], ["Ga", 0.1667, 0.6667, 0.1614], ["Ga", 0.3333, 1.0, 0.1614], ["Ga", 0.1667, 0.1667, 0.1614], ["Ga", 0.3333, 0.5, 0.1614], ["Ga", 0.5, 0.8333, 0.1614], ["Ga", 0.5, 0.3333, 0.1614], ["Ga", 0.6667, 0.6667, 0.1614], ["Ga", 0.8333, 1.0, 0.1614], ["Ga", 0.6667, 0.1667, 0.1614], ["Ga", 0.8333, 0.5, 0.1614], ["Ga", 0.0, 0.8333, 0.1614], ["Ga", 1.0, 0.3333, 0.1614], ["N", 0.0, 0.5, 0.1747], ["N", 0.1667, 0.8333, 0.1747], ["N", 0.0, 0.0, 0.1747], ["N", 0.1667, 0.3333, 0.1747], ["N", 0.3333, 0.6667, 0.1747], ["N", 0.3333, 0.1667, 0.1747], ["N", 0.5, 0.5, 0.1747], ["N", 0.6667, 0.8333, 0.1747], ["N", 0.5, 0.0, 0.1747], ["N", 0.6667, 0.3333, 0.1747], ["N", 0.8333, 0.6667, 0.1747], ["N", 0.8333, 0.1667, 0.1747], ["Ga", 0.0, 0.5, 0.2152], ["Ga", 0.1667, 0.8333, 0.2152], ["Ga", 0.0, 0.0, 0.2152], ["Ga", 0.1667, 0.3333, 0.2152], ["Ga", 0.3333, 0.6667, 0.2152], ["Ga", 0.3333, 0.1667, 0.2152], ["Ga", 0.5, 0.5, 0.2152], ["Ga", 0.6667, 0.8333, 0.2152], ["Ga", 0.5, 0.0, 0.2152], ["Ga", 0.6667, 0.3333, 0.2152], ["Ga", 0.8333, 0.6667, 0.2152], ["Ga", 0.8333, 0.1667, 0.2152], ["N", 0.1667, 0.6667, 0.2285], ["N", 0.3333, 1.0, 0.2285], ["N", 0.1667, 0.1667, 0.2285], ["N", 0.3333, 0.5, 0.2285], ["N", 0.5, 0.8333, 0.2285], ["N", 0.5, 0.3333, 0.2285], ["N", 0.6667, 0.6667, 0.2285], ["N", 0.8333, 1.0, 0.2285], ["N", 0.6667, 0.1667, 0.2285], ["N", 0.8333, 0.5, 0.2285], ["N", 0.0, 0.8333, 0.2285], ["N", 1.0, 0.3333, 0.2285], ["H", 0.3333, 1.0, 0.2496], ["H", 0.1667, 0.1667, 0.2496], ["H", 0.3333, 0.5, 0.2496], ["H", 0.5, 0.8333, 0.2496], ["H", 0.6667, 0.6667, 0.2496], ["H", 0.6667, 0.1667, 0.2496], ["H", 0.8333, 0.5, 0.2496], ["H", 0.0, 0.8333, 0.2496], ["H", 1.0, 0.3333, 0.2496], ["O", 0.1146, 0.4454, 0.914], ["O", 0.696, 0.2222, 0.7929], ["O", 0.4808, 0.2079, 0.8008], ["O", 0.3274, 0.6956, 0.9668], ["O", 0.4591, 0.496, 0.6614], ["B", 0.2694, 0.349, 0.9558], ["O", 0.3904, 0.1807, 0.9196], ["O", 0.8602, 0.8931, 0.9707], ["O", 0.0234, 0.3048, 0.731], ["O", 0.481, 0.0323, 0.6191], ["O", 0.4501, 0.4168, 0.7069], ["B", 0.261, 0.7356, 0.7298], ["B", 0.5075, 0.3088, 0.7809], ["O", 0.0652, 0.4923, 0.9612], ["O", 0.7473, 0.8805, 0.7477], ["B", 0.7714, 0.9388, 0.7222], ["O", 0.1004, 0.1406, 0.728], ["B", 0.2411, 0.6353, 0.8607], ["B", 0.0338, 0.6011, 0.7515], ["B", 0.0052, 0.7861, 0.6935], ["O", 0.996, 0.6434, 0.9106], ["O", 0.4773, 0.7565, 0.8229], ["O", 0.3647, 0.2027, 0.6206], ["O", 0.0105, 0.653, 0.6065], ["O", 0.192, 0.271, 0.6256], ["B", 0.029, 0.164, 0.9013], ["B", 0.5554, 0.9356, 0.9474], ["Al", 0.2758, 0.631, 0.6827], ["B", 0.3874, 0.6659, 0.7641], ["B", 0.3067, 0.8026, 0.9538], ["O", 0.9074, 0.2556, 0.7739], ["O", 0.0151, 0.75, 0.6672], ["B", 0.0692, 0.2441, 0.6402], ["Al", 0.1012, 0.992, 0.7389], ["O", 0.0511, 0.0524, 0.8964], ["O", 0.9026, 0.5857, 0.7517], ["O", 0.7445, 0.1887, 0.8757], ["O", 0.3129, 0.6683, 0.7865], ["O", 0.2947, 0.4967, 0.694], ["O", 0.0329, 0.3418, 0.6399], ["B", 0.8185, 0.2148, 0.7956], ["Al", 0.8613, 0.2939, 0.6488], ["O", 0.8343, 0.8842, 0.6601], ["O", 0.9843, 0.1174, 0.6515], ["O", 0.7438, 0.5672, 0.6177], ["O", 0.1475, 0.7256, 0.7439], ["O", 0.3675, 0.7214, 0.7397], ["O", 0.3724, 0.6484, 0.6484], ["B", 0.0362, 0.6087, 0.8866], ["O", 0.245, 0.8409, 0.6203], ["B", 0.3338, 0.0599, 0.9063], ["O", 0.563, 0.4413, 0.7872], ["B", 0.7482, 0.4551, 0.6264], ["Al", 0.5742, 0.3976, 0.7236], ["B", 0.6285, 0.6197, 0.943], ["O", 0.5687, 0.6356, 0.9671], ["O", 0.2321, 0.6429, 0.8318], ["Al", 0.729, 0.094, 0.8454], ["O", 0.9551, 0.167, 0.9226], ["O", 0.9961, 0.8768, 0.9323], ["Al", 0.4061, 0.849, 0.8994], ["O", 0.8043, 0.271, 0.6817], ["B", 0.8261, 0.8422, 0.7646], ["B", 0.9356, 0.9808, 0.643], ["B", 0.1473, 0.4101, 0.8882], ["O", 0.8418, 0.1602, 0.8185], ["O", 0.9421, 0.4883, 0.8733], ["B", 0.6972, 0.2949, 0.6878], ["B", 0.7662, 0.2868, 0.9499], ["Al", 0.5526, 0.328, 0.9267], ["O", 0.7791, 0.1497, 0.6224], ["O", 0.8612, 0.4587, 0.6404], ["O", 0.5905, 0.4934, 0.9321], ["O", 0.2296, 0.5078, 0.8699], ["O", 0.6946, 0.8598, 0.6997], ["B", 0.9982, 0.1715, 0.7258], ["B", 0.2434, 0.6046, 0.6349], ["B", 0.3697, 0.1406, 0.7397], ["B", 0.077, 0.9683, 0.9117], ["O", 0.9604, 0.8843, 0.7582], ["O", 0.4326, 0.9409, 0.9583], ["Al", 0.2691, 0.0499, 0.6851], ["O", 0.1691, 0.6897, 0.8764], ["O", 0.1522, 0.6061, 0.6541], ["B", 0.2673, 0.2108, 0.6379], ["Al", 0.0159, 0.6406, 0.6428], ["O", 0.3481, 0.2942, 0.9665], ["Al", 0.6153, 0.6011, 0.7711], ["O", 0.2163, 0.5626, 0.6089], ["O", 0.2832, 0.7474, 0.9253], ["O", 0.8832, 0.6874, 0.9622], ["O", 0.2612, 0.7528, 0.7015], ["B", 0.5855, 0.1888, 0.8101], ["B", 0.3386, 0.6845, 0.8139], ["B", 0.857, 0.8065, 0.9488], ["B", 0.3995, 0.4691, 0.6888], ["O", 0.6297, 0.3167, 0.8938], ["B", 0.7065, 0.0086, 0.6325], ["O", 0.4068, 0.7593, 0.8693], ["O", 0.4805, 0.5783, 0.6147], ["O", 0.0483, 0.4903, 0.7577], ["O", 0.6614, 0.8993, 0.6157], ["Al", 0.8104, 0.3565, 0.8912], ["O", 0.7388, 0.7403, 0.9321], ["O", 0.42, 0.0206, 0.8901], ["O", 0.0971, 0.2717, 0.8824], ["O", 0.1258, 0.2867, 0.9642], ["O", 0.6902, 0.9885, 0.6605], ["O", 0.6482, 0.3204, 0.6169], ["O", 0.8398, 0.3399, 0.9261], ["O", 0.1799, 0.8065, 0.9625], ["B", 0.5108, 0.8124, 0.8487], ["Al", 0.5068, 0.1864, 0.6389], ["B", 0.4452, 0.5709, 0.6412], ["O", 0.8377, 0.2421, 0.9663], ["O", 0.696, 0.3592, 0.7114], ["O", 0.2454, 0.1674, 0.6638], ["O", 0.1084, 0.9207, 0.7029], ["O", 0.6345, 0.9237, 0.8551], ["O", 0.9799, 0.9505, 0.6193], ["O", 0.5935, 0.2612, 0.6682], ["Al", 0.57, 0.1623, 0.8738], ["O", 0.6907, 0.5697, 0.7384], ["Al", 0.9957, 0.3187, 0.9417], ["O", 0.2626, 0.0493, 0.7547], ["B", 0.7408, 0.9124, 0.6739], ["O", 0.3206, 0.4697, 0.942], ["B", 0.8349, 0.6235, 0.7335], ["Al", 0.0296, 0.7338, 0.9403], ["O", 0.5571, 0.9145, 0.9203], ["O", 0.3557, 0.0098, 0.6577], ["B", 0.9877, 0.3491, 0.7541], ["O", 0.6456, 0.958, 0.9682], ["O", 0.6473, 0.292, 0.9567], ["O", 0.7564, 0.7468, 0.7845], ["O", 0.8944, 0.701, 0.71], ["Al", 0.2302, 0.566, 0.9403], ["O", 0.4696, 0.6105, 0.7638], ["O", 0.8659, 0.0745, 0.7167], ["O", 0.197, 0.9601, 0.9071], ["O", 0.58, 0.1363, 0.8369], ["O", 0.4803, 0.2686, 0.7521], ["B", 0.3508, 0.9484, 0.6329], ["O", 0.3855, 0.1342, 0.7119]]}, "definitions": "The barrier for holes is the channel's valence edge less the insulator's, and that for electrons is the insulator's conduction edge less the channel's. By our own rule, the glass's valence edge passes over one filled level for every 20 anions, which in oxides usually puts it 0.2 to 0.7 eV under the highest, and with nitrogen can put it further. Its conduction edge passes over up to as many empty levels that are spread over fewer than ten atoms.", "run_times": ["r²SCAN and HSE06 on the channel's crystal (4 atoms): 11 s on 16 vCPUs (Intel Xeon).", "melt, quench and vibrations of the glass with PET-MAD, 6 runs (125 atoms): 2,327 to 3,425 s each on 4 vCPUs (AMD EPYC).", "r²SCAN relaxation of the glass in the DFT code, 6 runs (125 atoms): 206 to 721 s each on 16 vCPUs (AMD EPYC, Intel Xeon).", "levels of the glass in the DFT code, once with HSE06 and twice with dielectric-dependent PBE0, 6 runs (125 atoms): 221 to 334 s each on 16 vCPUs (AMD EPYC).", "melt and quench of the insulator on the channel with PET-MAD, 10 runs (312 atoms): 1,132 to 2,478 s each on 16 vCPUs (AMD EPYC, Intel Xeon).", "r²SCAN relaxation of the stack in the DFT code, 10 runs (402 atoms): 334 to 1,125 s each on 16 vCPUs (AMD EPYC, Intel Xeon)."]}